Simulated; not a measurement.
{"formula": "C15H16N2O5", "space_group": "P2_1", "property": "band gap", "method": {"name": "HSE06, without phonons or spin–orbit coupling, but for the values that name the coupling", "program": "dft", "known_error": ""}, "notes": ["Coordinates of k are in the reciprocal axes of the conventional cell."], "values": {"band_gap_eV": 3.64, "gap_type": "direct", "valence_top_at": "zone-boundary point k = (0.5, 0, −0.5)", "conduction_bottom_at": "zone-boundary point k = (0.5, 0, −0.5)", "least_direct_gap_eV": 3.64, "band_gap_with_spin_orbit_eV": 3.64}, "structure": {"cell": {"a": 5.797, "b": 6.66, "c": 17.794, "beta": 95.37}, "sites": [["C", "2a", -0.0024, 0, 0.1625], ["C", "2a", 0.1118, 0.6051, 0.7163], ["C", "2a", 0.1067, 0.0524, 0.3176], ["C", "2a", 0.122, 0.898, 0.449], ["C", "2a", 0.1254, 0.32, 0.5666], ["C", "2a", 0.1663, 0.5783, 0.7934], ["C", "2a", 0.1631, 0.0844, 0.4009], ["C", "2a", 0.2152, 0.9455, 0.1957], ["C", "2a", 0.2618, 0.0636, 0.8584], ["C", "2a", 0.2692, 0.9712, 0.273], ["C", "2a", 0.288, 0.075, 0.7823], ["C", "2a", 0.3254, 0.4342, 0.1946], ["C", "2a", 0.3496, 0.4259, 0.1181], ["C", "2a", 0.4422, 0.9888, 0.9074], ["C", "2a", 0.4933, 0.007, 0.7555], ["H", "2a", 0.0429, 0.4834, 0.8977], ["H", "2a", 0.0548, 0.2048, 0.42], ["H", "2a", 0.1047, 0.114, 0.8807], ["H", "2a", 0.1531, 0.9378, 0.5086], ["H", "2a", 0.1501, 0.1352, 0.7434], ["H", "2a", 0.1681, 0.3824, 0.2167], ["H", "2a", 0.2381, 0.6708, 0.6822], ["H", "2a", 0.2123, 0.3686, 0.0785], ["H", "2a", 0.2593, 0.6803, 0.3808], ["H", "2a", 0.2748, 0.6176, 0.4719], ["H", "2a", 0.3356, 0.6208, 0.8195], ["H", "2a", 0.3437, 0.131, 0.4132], ["H", "2a", 0.3439, 0.888, 0.1608], ["H", "2a", 0.3814, 0.0652, 0.6522], ["H", "2a", 0.442, 0.9343, 0.2982], ["H", "2a", 0.4574, 0.7953, 0.4415], ["O", "2a", 0.1528, 0.1569, 0.6012], ["O", "2a", 0.2124, 0.9987, 0.0058], ["O", "2a", 0.2841, 0.4272, 0.5434], ["O", "2a", 0.4204, 0.444, 0.9681], ["O", "2a", 0.4777, 0.5091, 0.3191], ["N", "2a", 0.2887, 0.7363, 0.4345], ["N", "2a", 0.4093, 0.9765, 0.9868]], "relaxed_in": "r²SCAN+rVV10", "starting_structure": "a measured one from the Crystallography Open Database"}, "ground_state": {"method": "r²SCAN+rVV10", "program": "dft", "energy_above_hull_meV_per_atom": 249, "band_gap_eV": 2.83, "magnetic_order": "none"}, "notes_on_the_results": {"notes": ["The conduction bands are as low at a point near k = (0.17, 0.17, 0.33), to within 0.01 eV.", "Spin–orbit coupling doesn't change the gap in r²SCAN on this structure, and so is taken not to change HSE06's.", "The remaining notes are on the crystal's structure and ground state.", "Its volume ends 6% smaller than in the measured structure from which it began. The calculation leaves out thermal and zero-point expansion."]}, "run_times": {"this_property": ["HSE06 single point with band energies (76 atoms, 18 k-points, bands at 7 k-points): 2.0 min on 32 vCPUs (Intel Xeon).", "r²SCAN single point, 2 runs (76 atoms): 12 s (16 k-points) and 21 s (70 k-points) on 16 vCPUs.", "r²SCAN single point with band energies, 2 runs (76 atoms, 16 k-points): 21 s (bands at 22 k-points) and 23 s (bands at 44 k-points) on 16 vCPUs (AMD EPYC).", "r²SCAN+SOC single point with band energies (76 atoms, 16 k-points, with a search for the band edges over many further k-points): 2.3 min on 16 vCPUs (AMD EPYC).", "Together these used 2.1 vCPU-hours.", "Of these, the runs added for a study of the band edges with spin–orbit coupling (methods run: r²SCAN, r²SCAN+SOC) used 58 vCPU-minutes.", "A calculation may also rest on runs that weren't added for it."]}}